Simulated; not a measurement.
{"formula": "ZnS", "space_group": "P6_3mc", "property": "the gap in a hybrid that is tuned to an exact condition in this crystal", "method": {"name": "an optimally tuned hybrid, starting from the crystal as relaxed in r²SCAN", "program": "Our DFT code; Quantum ESPRESSO 7.5 and the patched development version 8.0dev_s227 for the tuning; Wannier90 4.0.3", "run_in": "an optimally tuned hybrid with spin–orbit coupling", "in_general": "It is a PBE-based variant of Wing et al.'s hybrid (arXiv:2012.03278). Exact exchange has a share 1/ε∞ at long range. At short range it is tuned until removing an electron from a valence Wannier function costs its level's depth. Elements beyond Ni bring spin–orbit coupling. On 16 simple solids' measured cells, ours missed measured gaps by 0.13 eV on average, 0.4 at worst, allowing for omitted zero-point motion. Quantum ESPRESSO gives the energies, Wannier90 the function, pydefect the images' term and our DFT code the bands. Our own scripts find the share and the function's level and spread, and take spin–orbit coupling and off-mesh edges from a simpler hybrid.", "caveats": ["With r²SCAN's permittivity in place of a hybrid's, this version's gaps lay 0.1 eV under the published method's on average in 16 solids, and 0.3 eV under at most."]}, "notes": ["The crystal as relaxed in r²SCAN was calculated, with no atom moved, in a hybrid based on PBE whose share of exact exchange changes smoothly with the distance between electrons, from one value to another, and is half-way at 1.3 Å. That distance, set by a range parameter of 0.2 per bohr, is held fixed. Quantum ESPRESSO and Wannier90 tuned the share, and our DFT code gave the bands."], "values": {"band_gap_by_the_optimally_tuned_hybrid_in_eV": 4.06, "excess_of_the_least_direct_gap_over_the_band_gap_by_the_optimally_tuned_hybrid_in_eV": 0, "tuned_share_of_exact_exchange_at_short_range_in_%": 31.8, "spread_of_the_Wannier_function_that_it's_tuned_on_in_Å²": 1.99}, "structure": {"cell": {"a": 3.806, "c": 6.245}, "sites": [["Zn", "2b", "1/3", "2/3", 0], ["S", "2b", "1/3", "2/3", 0.3743]], "relaxed_in": "r²SCAN", "starting_structure": "a measured one from the Crystallography Open Database"}, "notes_on_the_results": {"notes": ["At long range the share is 18.6%, the inverse of the electronic permittivity, which by perturbation theory in r²SCAN is 5.38, the mean of the principal values 5.34, 5.34 and 5.45.", "The share at short range was tuned on a Wannier function of the topmost isolated valence bands (8 per formula unit). Of the functions nearest to S, which make up 91% of the levels near the valence top, it had the highest mean level in a first trial. Its centre is at S, and its spread is 1.99 Å².", "In exact theory, taking an electron out of the highest filled level costs just that level's depth. A solid's bands are too spread out to show whether a hybrid obeys this, so it is asked of the function. In a cell of 48 atoms, with 0.39 eV added for the hole's periodic images, taking the electron out cost 0.10 eV more than the depth at a share of 27%, and 0.02 eV more than the depth at a share of 31%. A straight line through those gives the tuned share, 31.8%. An error of a tenth in the images' term would move that by 1.8 points.", "Band gap in the tuned hybrid, with spin–orbit coupling: 4.06 eV, direct, at Γ. Without the coupling the band gap is 4.09 eV."]}, "run_times": {"this_calculation": ["Our DFT code, r²SCAN DFPT permittivity and Born charges with their ground state (4 atoms, 245 k-points, 384-point k-mesh for the field's response in a reduced basis): 69 s on 4 vCPUs (Intel Xeon).", "pydefect, image-charge correction: 2 s on 4 vCPUs (Intel Xeon).", "Our DFT code, PBE-based global hybrid single point (4 atoms, 144 k-points): 4 s on 16 vCPUs (AMD EPYC).", "Our DFT code, range-separated hybrid single point (4 atoms, 144 k-points): 7 s on 16 vCPUs (AMD EPYC).", "Our DFT code, r²SCAN+SOC single point with band energies (4 atoms, 100 k-points, with a search for the band edges over many further k-points): 37 s on 4 vCPUs (Intel Xeon).", "Our DFT code, PBE-based global hybrid+SOC single point (4 atoms, 144 k-points): 38 s on 16 vCPUs (Intel Xeon)."]}}